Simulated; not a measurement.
{"formula": "TiSnO4", "space_group": "I4_1md", "property": "point defect", "of": {"defect": "interstitial Sn"}, "method": {"name": "r²SCAN supercell at one k-point, searched from several starting structures in PBEsol, corrected for its size, and set against HSE06's band edges", "program": "VASP 6.6.1, with our DFT code for the band edges and the permittivity, and pydefect 0.10.1 for the correction", "known_error": "This sort of defect wasn't checked systematically, but donors' levels deeper than 0.1 eV were 0.4 eV from measured ones on average, and anion vacancies' 0.6 eV; formation energies were 0.5 eV off for Schottky and Frenkel pairs, nearly all in halides, and a like calculation of neutral oxygen vacancies was 0.8 eV off."}, "notes": ["Charges from +4 to 0 were calculated, in a supercell of 96 atoms whose images lie 11.2 Å apart. There, at one mean-value k-point, away from Γ, VASP relaxed 18 defect structures with PBEsol, and then, with r²SCAN, the best at each charge that the defect held. A relaxation stops, often at its first step in the second functional, once it is predicted to gain under 4 meV more in the first or 8 meV in the second, and that gain is counted. One that runs out of steps may have up to 50 meV left. The size correction (after Kumagai and Oba) uses a static permittivity of 26 to 137 by axis.", "Only its likeliest places were calculated, so a lower one may have been missed. Only the nearest neighbours are listed, so longer bonds may be left out. In such a compound of Ti, HSE06's gap may be too wide as well as too narrow, and the levels' depths err with it. The edges' error also passes into the formation energies of charged states, and of those with a shallow or localised carrier.", "The remaining notes are on the crystal's structure and ground state.", "The gap in r²SCAN is typically 20 to 30% too narrow, by our tests."], "caution": "Some of these results are doubtful; see the notes after them.", "values": {"host_band_gap_eV": 3.44, "stable_charges": [4, 3, 2], "further_charges_may_be_stable": true, "transition_levels": [{"charges": "+4/+3", "above_valence_band_eV": 3.18, "below_conduction_band_eV": 0.25, "kind": "electron localised at the defect"}, {"charges": "+3/+2", "above_valence_band_eV": null, "below_conduction_band_eV": null}], "formation_energy_with_fermi_level_at_valence_band_top_eV": {"+4": -7.35, "+3": -4.17, "+2": null}, "formation_energy_with_fermi_level_in_mid_gap_eV": -0.48, "growth_for_these_energies": {"favours_the_defect": "most", "chemical_potentials_from_elements_at_0_K_eV": {"Sn": 0.0}, "in_equilibrium_with": ["the phases into which the crystal would decompose, in its place", "elemental Sn"]}, "opposite_growth": {"chemical_potentials_from_elements_at_0_K_eV": {"Sn": -3.41}, "in_equilibrium_with": ["the phases into which the crystal would decompose, in its place", "O₂ gas at 1000 K and 1 bar", "solid SnO₂ from the Materials Project"], "adds_to_formation_energy_eV": 3.41}, "unpaired_electrons": {"+4": 0, "+3": 1}, "capture_of_a_carrier": {"charge_before": 3, "captures": "hole", "zero_phonon_line_eV": 3.18, "relaxation_energy_eV": 0.79, "mean_phonon_energy_meV": 78, "huang_rhys_factor": 10.1, "classical_barrier_to_nonradiative_capture_eV": 1.81, "emission_peak_if_radiative_eV": 2.39, "emission_width_at_300_K_eV": 0.61}}, "structure": {"cell": {"a": 6.618, "c": 6.177}, "sites": [["Ti", "4a", 0, 0, 0], ["Sn", "4a", 0, 0, 0.4978], ["O", "8b", 0, 0.1932, 0.7589], ["O", "8b", 0, 0.1965, 0.2363]], "relaxed_in": "r²SCAN", "starting_structure": "a calculated one from the Alexandria database"}, "ground_state": {"method": "r²SCAN", "program": "our DFT code", "energy_above_hull_meV_per_atom": 49, "magnetic_order": "none"}, "notes_on_the_results": {"notes": ["Aligned by the mean electrostatic potential, HSE06's valence-band top lies 0.75 eV below r²SCAN's, and its conduction-band bottom 0.50 eV above r²SCAN's, whose gap is 2.18 eV with the supercell's settings. These values leave out spin–orbit coupling, which hardly changes the ground state's gap. Unless it is said below, a deep level stays put while those edges move, so its depth changes by that edge's shift.", "At the level (+4/+3) the electron is localised on a single Ti (one with 6 O neighbours). Its energy is taken from the orbital that it fills, in the distorted cell with that orbital empty, since r²SCAN would spread it out, and moves with the conduction-band bottom from r²SCAN to HSE06. The level (+3/+2) isn't given: a further electron may well be held like the one before it, but this method can't show how deeply. It isn't known whether the defect can turn negative.", "At a charge of +4, it has 6 O at 1.95 to 2.10 Å. At a charge of +3 the defect has the localised electron. 84% of its orbital is on one Ti. The Ti's 6 bonds to O, of 1.83 to 2.32 Å, change by between −0.06 and +0.12 Å.", "At a charge of +2 it or the atoms near it can rearrange, but the best such structure that was found misses being stable by 0.10 eV where it comes nearest: it has 5 O at 1.97 to 2.31 Å, and one Sn atom has moved 0.9 Å away from it.", "These energies put the crystal 49 meV per atom above its competing phases of other formulas, so it is taken as level with them, which narrows the chemical potentials' range or fixes them.", "At a charge of +3 the defect can capture a hole from the valence-band top, which frees 3.18 eV. The atoms then move, by 1.6 amu^½ Å in mass-weighted distance, and give 0.79 eV to phonons, so the emission peaks at 2.39 eV. Of that relaxation, 0.31 eV is the correction for the cell's size, mostly for the ions' polarisation beyond it. The motion and its forces are only those within the cell. By the forces that set off that motion, the phonons' mean energy is 78 meV, and so the Huang–Rhys factor is 10. That makes the band 0.58 eV wide at half its height in the cold, and 0.61 eV at 300 K. The two states' parabolas cross 1.8 eV up, which is the classical barrier to capture without light. Any error in HSE06's gap passes into these energies. Stiff modes rule the phonons' mean energy, so the Huang–Rhys factor is a lower bound. The hole is taken from its band's edge, though by this method it first traps itself in this crystal, by 0.21 eV, which would lower the zero-phonon line by as much. In our tests in GaN, this method's emission peaks were 0.15 to 0.9 eV too low.", "These further numbers aren't settled. By r²SCAN's own states, at +4 and +2, without the trapped one, (+4/+2) lies 0.09 eV below the conduction-band bottom.", "Whether a charge more negative than +2 is stable isn't known, since that turns on an energy that this method can't give.", "These numbers aren't settled, and are only for information. With the Fermi level at the valence-band top, the formation energy came out at −0.76 eV or less at a charge of +2, 2.67 eV or less at +1 and 6.11 eV or less at 0. A bound isn't a run's energy, but that of the next charge with a weakly bound carrier added.", "O₂ is taken as no richer than at 1000 K and 1 bar, and all else is at 0 K. With the Fermi level less than 1.84 eV above the valence-band top its energy is below zero, so it would form until it had pushed the Fermi level back.", "The remaining notes are on the crystal's structure and ground state.", "Another structure of this formula, one from the Materials Project in space group Cmmm, lies 24 meV per atom below the crystal."]}, "run_times": {"this_property": ["Our DFT code, r²SCAN single point (12 atoms, 4×4×4 k-mesh): 8 s on 4 vCPUs (AMD EPYC).", "Our DFT code, HSE06 single point (12 atoms, 4×4×4 k-mesh): 14 s on 16 vCPUs (AMD EPYC).", "Our DFT code, r²SCAN single point with band energies (12 atoms, 5×5×5 k-mesh, bands at 4 k-points): 9 s on 4 vCPUs (AMD EPYC).", "Our DFT code, r²SCAN DFPT Γ-point phonons, permittivity and Born charges with their ground state (12 atoms, 5×5×5 k-mesh, further k-points of its own for the field's response): 26 s on 16 vCPUs (AMD EPYC).", "Our DFT code, r²SCAN DFPT Γ-point phonons with their ground state (12 atoms, 8×8×8 k-mesh): 53 s on 16 vCPUs (AMD EPYC).", "pydefect, finite-size charge corrections, 23 runs: 2 to 3 s each on 4 vCPUs (Intel Xeon), summing to 52 s.", "Its runs, timed or not, include those on the perfect crystal, and any on an element, but not those behind its hull of competing phases."]}}